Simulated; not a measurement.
{"formula": "Rb3InBi2", "space_group": "Ibam", "property": "relaxed structure and formation energy", "method": {"name": "r²SCAN+rVV10", "program": "dft"}, "notes": ["The values with spin–orbit coupling rest on a further run, with no atom moved. All the others leave it out.", "The hull is built from a list of measured and predicted phases of these elements, in the same method. Most of those were relaxed by a learned potential and then loosely by DFT, which in a few left the potential's cell as it was.", "Without spin–orbit coupling, which lowers free atoms of Tl, Pb, Bi and Po, the cohesive energy is too high.", "A label such as Rb1 counts that element's sites, in the structure's order.", "The formation energy is relative to bcc Rb, fcc In and rhombohedral Bi.", "Our list of phases has no other structure of this formula, so none was compared.", "Its two gaps alone don't show whether spin–orbit coupling has inverted the bands.", "Without spin–orbit coupling, the gap in r²SCAN+rVV10 of a compound of Pb, Bi or Po can be far wider than the real one, as it is in PbTe and Bi₂Te₃.", "With spin–orbit coupling a gap in r²SCAN+rVV10 is usually too narrow, unless the bands are inverted, so it needn't be nearer the real one than the gap without."], "caution": "Some of these results are doubtful; see the notes after them.", "values": {"formation_energy_eV_per_atom": -0.483, "energy_above_hull_meV_per_atom": 0, "cohesive_energy_eV_per_atom": 2.19, "band_gap_eV": 0.41, "gap_is_direct": false, "least_direct_gap_eV": 0.42, "density_g_per_cm3": 4.88, "volume_Å3_per_atom": 44.73, "magnetic_order": "none", "formation_energy_with_spin_orbit_eV_per_atom": -0.482, "band_gap_with_spin_orbit_eV": 0.07, "least_direct_gap_with_spin_orbit_eV": 0.07, "dimensions_of_bonding": 3, "is_polar": false, "nearest_neighbours_Å": {"In–Bi": 3.0, "Rb–Bi": 3.66}, "neighbours": {"Rb1": "4 Bi at 3.68 Å and 6 Rb (2 at 3.84 and 4 at 4.23 Å)", "Rb2": "5 Bi at 3.66 to 4.32 Å, 2 In at 3.80 Å and 4 Rb (2 at 4.23 and 2 at 4.64 Å)", "In": "4 Bi at 3.00 Å and 4 Rb at 3.80 Å", "Bi": "2 In at 3.00 Å (80° apart) and 6 Rb at 3.66 to 4.02 Å [1 more Rb at 4.32 Å]"}, "shortest_distances_of_other_pairs_Å": {"In–In": 3.84}, "lowest_mixture_of_other_formulas": [{"formula": "Rb6InBi3", "space_group": "P2_1/m", "share_of_atoms": 0.5, "formation_energy_eV_per_atom": -0.506, "structure_is_by_analogy": true}, {"formula": "RbInBi", "space_group": "C2/m", "share_of_atoms": 0.3, "formation_energy_eV_per_atom": -0.426, "structure_is_by_analogy": true}, {"formula": "Rb6InBi5", "space_group": "Pmmn", "share_of_atoms": 0.2, "formation_energy_eV_per_atom": -0.476, "structure_is_by_analogy": true}], "energy_above_that_mixture_meV_per_atom": -6}, "structure": {"cell": {"a": 8.781, "b": 15.905, "c": 7.687}, "sites": [["Rb", "4a", 0, 0, 0.25], ["Rb", "8j", 0.2049, 0.3278, 0], ["In", "4b", 0.5, 0, 0.25], ["Bi", "8j", 0.191, 0.5994, 0]], "relaxed_in": "r²SCAN+rVV10", "before_relaxation": {"source": "a calculated one from the Alexandria database", "space_group": "Ibam", "cell": {"a": 9.151, "b": 16.018, "c": 7.894}, "sites": [["Rb", "4a", 0, 0, 0.25], ["Rb", "8j", 0.1867, 0.3239, 0], ["In", "4b", 0.5, 0, 0.25], ["Bi", "8j", 0.1916, 0.5953, 0]]}}, "notes_on_the_results": {"notes": ["DFT reaches this structure both by itself and after a learned potential has taken the relaxation's first steps. No distortion of lower symmetry was looked for, except any that an order of spins or orbitals brings, so the crystal may be unstable against one.", "With a gap as narrow as this crystal's, r²SCAN+rVV10 can put the wrong valley lowest, as it does in Ge.", "The relaxed crystal is itself among the listed phases, one from Alexandria.", "No moments survive from a start with parallel spins.", "The band gap is indirect, from a point near k = (0, 0.47, 0) to Γ. At their nearest, the two edges' k-points lie 0.19 Å⁻¹ apart. The least direct gap lies at Γ. Here k is in the reciprocal axes of the conventional cell."], "on_the_method": {"known_error": "On compounds with a large volume per atom in our tests, it missed measured formation enthalpies by 0.06 eV per atom and volumes by 1.7% on average. Its competing phases and elements may have used any of our builds. Put on one zero, their energies agreed within 0.13 meV per atom in nine of ten, but about one magnetic run in fifty ended in another state."}}, "run_times": {"relaxation_and_ground_state": ["The learned potential PET-MAD, first guess at the structure, which DFT may not use (12 atoms): 17 s on 4 vCPUs (Intel Xeon).", "r²SCAN+rVV10 single point, 3 runs (12 atoms): from 12 s (32 k-points) to 54 s (16 k-points, spin-polarised) on 4 vCPUs, summing to 2.0 min.", "r²SCAN+rVV10 relaxation, 2 runs (12 atoms): 8 s (75 k-points, 2 steps) and 10 s (32 k-points, 6 steps) on 16 vCPUs (AMD EPYC).", "r²SCAN+rVV10 relaxation (12 atoms, 16 k-points, 5 steps): 18 s on 4 vCPUs (AMD EPYC).", "r²SCAN+rVV10 single point with band energies, 2 runs (12 atoms, 48 k-points): 8 s (bands at 13 k-points) and 13 s (bands at 67 k-points) on 16 vCPUs (AMD EPYC).", "r²SCAN+rVV10+SOC single point with band energies, 2 runs (12 atoms, 32 k-points): 18 s (with a search for the band edges over many further k-points) and 20 s (bands at 13 k-points) on 16 vCPUs (AMD EPYC).", "Together these used 31 vCPU-minutes."]}}